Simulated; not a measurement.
{"case": "Al in place of Si at the interface of CoSi₂(111) on Si(111), type A", "method": "The results below are calculated by density functional theory, and not measured. Each follows the name of its functional. The learned potential PET-MAD relaxed 183 starting structures. From its lowest and displacements of the best, r²SCAN in our DFT code (PAW, 500 eV, Gaussian smearing of 0.1 eV) relaxed 17 to 0.02 eV/Å on a shifted 3×3 k-mesh, and gave the listed sites' values on 6×6. The slab has a dipole correction. Its two ends are held, at the distance that PET-MAD's relaxation or else the clean cell gave, unless r²SCAN's stress across it was over 0.3 GPa and so reset that. HSE06, also in our DFT code, ran on the whole cell at r²SCAN's structures. Its value is its difference from r²SCAN on 4×4, added to r²SCAN's. Taking that on 3×3 instead moves the energies and shifts that are given by up to 0.02 eV. For 4 of HSE06's sites our DFT code warned that a state with a gap or unpaired electrons might lie lower, which wasn't pursued. Band edges are the bulk crystal's in the same functional, placed in the cell by the potential at its atoms. For the lower density, only each region's lowest site, and any undistorted rival of a distorted one, were relaxed again by r²SCAN in a wider cell, with spin where they had it and values on 3×3. The meshes leave a change of under about 0.03 eV between the densities unresolved. A site has spin only where a moment is given. Nothing has spin–orbit coupling.", "check_against_measurements": "This method failed its check against measurements: r²SCAN missed 14 segregation and partition energies at silicides and germanides by 0.46 eV (root mean square), against 0.28 eV for guessing zero, though nearly all of those rest on one study each and about half weren't at equilibrium. Its shifts at the lowest site missed 22 measured changes in the effective barrier, mostly at unknown densities of dopant, by 0.26 eV, against 0.29 eV for guessing no change, and had the right sign for only 11 of the 15 that were 0.1 eV or more. No measurement tested the segregation energy from the semiconductor's interior, which site is lowest, the barriers themselves, or any value in HSE06 or at the lower density.", "numerical_checks": "In 24 cases at contacts, r²SCAN single points in VASP came within 0.08 eV of our DFT code's for one segregation energy each and any shift, and a finer k-mesh moved those by up to 0.04 eV. A longer search found no lower site for that energy but for a form of Se in Si that only a dense sheet can take. A slab thinner by a fifth moved four dopants' energies at one contact by up to 0.07 eV from the semiconductor's interior and 0.13 eV from the metal's.", "limits": "This is one ordered interface at 0 K, with one dopant atom in each cell. It has no steps, dislocations, vacancies, clusters or second phases, which can dominate a real sample, and nothing tests whether so much of the dopant would dissolve.", "interface": "Calculated figures here are r²SCAN's, unless another method is named. CoSi₂ (fluorite type, space group Fm-3m, with a = 5.32 Å before straining) is laid with its (111) face on Si(111), and its [1 0 −1] direction along the semiconductor's [1 0 −1]. The semiconductor has r²SCAN's own lattice, and the contact is strained to fit it, by +2.4% both along that direction and across it. That leaves it under a mean tension of 5.6 GPa, which a relaxed film lacks. That stress lowers a dopant's energy inside the contact by about 0.18 eV for each 5 Å³ that it adds, and does the opposite for one that shrinks the crystal. The Si ends in a plane of 4 Si. The next plane has 4 Si, and the one over it 4 Co. The bonds from the semiconductor to the contact, up to 1.2 times the sum of the covalent radii, are 4 Si–Si of 2.61 Å and 4 Si–Co of 2.33 Å. In type A the two crystals have the same orientation. Each Co atom at the interface has eight Si neighbours. The silicide has slid about 0.4 Å off the symmetric site, so the Si–Co bonds lean by 10°. The slab has 29 Å of the semiconductor under 16 Å of the contact. The contact's far face is held on the strained crystal's sites, and is bare. Hydrogen closes every bond of the semiconductor's far face. The learned potential PET-MAD searched over where each crystal ends and how the two lie, with single atoms of Co and Si added or removed, and r²SCAN relaxed 4 of its lowest structures. The lowest of those was taken. Short anneals with that potential then found no lower arrangement of the same atoms. The search may have missed a lower structure, and kept only abrupt ones, so any mixing or further reaction of the two crystals is left out. The structure wasn't compared with a measured one.", "definitions": "The segregation energy is that of the cell with Al on the lowest site found at the interface, less that with it on the lowest found in one side's interior, both in place of Si. It is negative where the dopant prefers the interface, which reaches from about 4.5 Å under the boundary to 2.9 Å over it. The boundary is the height at which Si, below, meets CoSi₂. The energies in sites count from that lowest site at the interface. Every cell is neutral and has one dopant, so in an interior too the dopants form a sheet. Its carriers can pass to the other side, 1 to 2 nm away, so that reference isn't a bulk crystal's at a set Fermi level. The shift is the doped cell's barrier for electrons less the clean cell's, from the electrostatic potential at the deep atoms of each side, so that it includes any band bending in the first 1 to 2 nm. The barrier for holes changes by as much the other way. A barrier lies between the Fermi level and a band edge of bulk Si, and is negative where the Fermi level is in that band. Al was also tried in place of Co or as an interstitial, with DFT only where the potential put that near the lowest. Sites that replace different atoms are compared at the chemical potentials that the crystals Si and CoSi₂ set.", "warnings": ["In r²SCAN the fit leaves CoSi₂ under a mean tension of 5.6 GPa, which can move a misfitting dopant's energy there by tenths of an eV from a relaxed film's."], "dopant_density_in_1e14_per_cm2": 1.95, "segregation_energy_eV": {"from the interior of Si": {"r2SCAN": -1.45, "HSE06": -1.61}, "from the interior of CoSi₂": {"r2SCAN": -0.5, "HSE06": -0.56}}, "electron_barrier_shift_eV": {"r2SCAN": -0.07, "HSE06": 0.02}, "lowest_site_at_the_interface": {"relaxed_in": "r2SCAN", "place": "the first atomic layer of CoSi₂", "sort": "in place of Si", "height_over_the_boundary_A": 0.7, "neighbours": "3 Co at 2.36 Å and 3 Si at 2.63 Å", "replaces_atom": 73}, "partition_energy_eV": {"inside CoSi₂ less inside Si": {"r2SCAN": -0.95, "HSE06": -1.05}}, "barriers_eV": {"r2SCAN": {"clean": {"for electrons": 0.26, "for holes": 0.51}, "doped": {"for electrons": 0.19, "for holes": 0.58}}, "HSE06": {"clean": {"for electrons": 0.3, "for holes": 0.86}, "doped": {"for electrons": 0.32, "for holes": 0.84}}}, "at_a_lower_density_in_r2SCAN": {"dopant_density_in_1e14_per_cm2": 0.65, "segregation_energy_eV": {"from the interior of Si": -1.34, "from the interior of CoSi₂": -0.49}, "electron_barrier_shift_eV": -0.03, "neighbours_at_the_interface": "3 Co at 2.37 Å and 4 Si at 2.61 to 2.64 Å"}, "sites": [{"relaxed_in": "r2SCAN", "place": "the interior of Si", "sort": "in place of Si", "height_over_the_boundary_A": -14.6, "neighbours": "4 Si at 2.41 to 2.43 Å", "replaces_atom": 36, "counts_as_the_interface": false, "energy_eV": {"r2SCAN": 1.45, "HSE06": 1.61}, "raises_the_upper_ends_levels_against_the_lowers_by_eV": {"r2SCAN": -0.6}}, {"relaxed_in": "r2SCAN", "place": "the sixth atomic layer of Si", "sort": "in place of Si", "height_over_the_boundary_A": -8.3, "neighbours": "4 Si at 2.39 to 2.42 Å", "replaces_atom": 40, "counts_as_the_interface": false, "energy_eV": {"r2SCAN": 1.37}, "raises_the_upper_ends_levels_against_the_lowers_by_eV": {"r2SCAN": -0.53}}, {"relaxed_in": "r2SCAN", "place": "the third atomic layer of Si", "sort": "in place of Si", "height_over_the_boundary_A": -4.3, "neighbours": "4 Si at 2.38 to 2.45 Å", "replaces_atom": 70, "counts_as_the_interface": true, "energy_eV": {"r2SCAN": 1.1, "HSE06": 1.16}, "electron_barrier_shift_eV": {"r2SCAN": 0.44, "HSE06": 0.73}}, {"relaxed_in": "r2SCAN", "place": "the second atomic layer of Si", "sort": "in place of Si", "height_over_the_boundary_A": -2.0, "neighbours": "5 Si at 2.42 to 2.76 Å", "replaces_atom": 71, "counts_as_the_interface": true, "energy_eV": {"r2SCAN": 0.61}, "electron_barrier_shift_eV": {"r2SCAN": 0.17}}, {"relaxed_in": "r2SCAN", "place": "the first atomic layer of Si", "sort": "in place of Si", "height_over_the_boundary_A": -1.0, "neighbours": "1 Co at 2.39 Å and 4 Si at 2.44 to 2.67 Å", "replaces_atom": 72, "counts_as_the_interface": true, "energy_eV": {"r2SCAN": 0.44}, "electron_barrier_shift_eV": {"r2SCAN": 0.09}}, {"relaxed_in": "r2SCAN", "place": "the first atomic layer of CoSi₂", "sort": "in place of Si", "height_over_the_boundary_A": 0.7, "neighbours": "3 Co at 2.36 Å and 3 Si at 2.63 Å", "replaces_atom": 73, "counts_as_the_interface": true, "energy_eV": {"r2SCAN": 0.0, "HSE06": 0.0}, "electron_barrier_shift_eV": {"r2SCAN": -0.07, "HSE06": 0.02}}, {"relaxed_in": "r2SCAN", "place": "the third atomic layer of CoSi₂", "sort": "in place of Si", "height_over_the_boundary_A": 2.1, "neighbours": "4 Co at 2.32 to 2.44 Å and 3 Si at 2.57 to 2.60 Å", "replaces_atom": 91, "counts_as_the_interface": true, "energy_eV": {"r2SCAN": 0.29}, "electron_barrier_shift_eV": {"r2SCAN": 0.0}}, {"relaxed_in": "r2SCAN", "place": "the interior of CoSi₂", "sort": "in place of Si", "height_over_the_boundary_A": 8.1, "neighbours": "4 Co at 2.38 to 2.39 Å and 3 Si at 2.66 Å", "replaces_atom": 115, "counts_as_the_interface": false, "energy_eV": {"r2SCAN": 0.5, "HSE06": 0.56}}], "change_in_an_electrons_potential_energy": {"about": "In r²SCAN, with the dopant on that lowest site: the median over the other atoms in slices of 4 Å, against the deep atoms of Si.", "height_over_the_boundary_A": [-30, -27, -22, -17, -14, -10, -6, -1, 2, 6, 10, 14, 17], "eV": [0.0, 0.0, 0.0, 0.0, 0.0, 0.0, 0.01, 0.09, 0.12, 0.09, 0.06, 0.06, 0.07]}, "structures": {"about": "Cartesian positions in Å, both relaxed in r²SCAN. The doped one has the lowest site at the interface, and began from PET-MAD's relaxed structure. Atoms count from 1.", "cell": [[7.6993, 0.0, 0.0], [-3.8496, 6.6678, 0.0], [0.0, 0.0, 61.8573]], "boundary_z": 38.2, "held_atoms": [1, 2, 8, 9, 15, 16, 22, 23, 29, 30, 31, 32, 120, 122, 123, 131, 133, 134, 142, 144, 145, 153, 155, 156], "clean": ["Si -1.918 3.330 7.995", "Si 0.006 4.441 8.755", "Si 0.004 4.441 11.109", "Si 1.928 5.553 11.896", "Si 1.926 5.554 14.252", "Si -3.850 6.665 15.038", "Si -3.852 6.666 17.396", "Si -3.843 6.663 7.995", "Si 1.931 1.107 8.755", "Si 1.929 1.107 11.109", "Si 3.853 2.219 11.896", "Si 3.850 2.220 14.252", "Si -1.925 3.331 15.038", "Si -1.927 3.332 17.396", "Si 1.931 3.330 7.995", "Si 3.856 4.441 8.755", "Si 3.854 4.441 11.109", "Si -1.921 5.553 11.896", "Si -1.924 5.554 14.252", "Si 0.000 6.665 15.038", "Si -0.002 6.666 17.395", "Si 0.006 6.663 7.995", "Si 5.781 1.107 8.755", "Si 5.779 1.108 11.109", "Si 0.003 2.219 11.896", "Si 0.001 2.220 14.252", "Si 1.925 3.331 15.038", "Si 1.923 3.332 17.396", "H -1.919 3.330 6.500", "H -3.844 6.664 6.500", "H 1.931 3.329 6.500", "H 0.006 6.664 6.500", "Si 1.922 1.110 18.181", "Si 1.919 1.111 20.539", "Si 3.844 2.222 21.325", "Si 3.841 2.223 23.682", "Si -1.934 3.335 24.468", "Si -1.936 3.336 26.825", "Si -0.011 4.447 27.611", "Si -0.012 4.449 29.969", "Si 1.912 5.561 30.754", "Si -0.003 4.444 18.182", "Si -0.005 4.444 20.539", "Si 1.919 5.556 21.325", "Si 1.917 5.557 23.682", "Si -3.859 6.669 24.468", "Si -3.860 6.670 26.825", "Si 1.913 1.113 27.611", "Si 1.912 1.115 29.969", "Si 3.837 2.227 30.754", "Si 5.771 1.110 18.181", "Si 5.769 1.111 20.539", "Si -0.006 2.222 21.325", "Si -0.008 2.223 23.682", "Si 1.916 3.335 24.468", "Si 1.914 3.336 26.825", "Si 3.838 4.447 27.611", "Si 3.837 4.449 29.969", "Si -1.938 5.561 30.754", "Si 3.847 4.444 18.182", "Si 3.844 4.444 20.539", "Si -1.931 5.556 21.325", "Si -1.933 5.557 23.682", "Si -0.009 6.669 24.468", "Si -0.011 6.669 26.825", "Si 5.763 1.113 27.611", "Si 5.762 1.115 29.969", "Si -0.013 2.227 30.754", "Si 1.914 5.564 33.113", "Si -0.011 0.008 33.895", "Si 3.776 6.631 36.254", "Si 1.899 1.107 37.165", "Si 0.305 0.221 39.043", "Si 3.839 2.230 33.113", "Si -1.936 3.342 33.895", "Si 5.701 3.297 36.254", "Si -0.026 4.441 37.165", "Si -1.620 3.554 39.043", "Si -1.935 5.564 33.113", "Si 3.839 0.008 33.895", "Si -0.073 6.630 36.254", "Si 5.748 1.107 37.165", "Si 4.155 0.220 39.043", "Si -0.010 2.230 33.113", "Si 1.914 3.342 33.895", "Si 1.852 3.297 36.254", "Si 3.823 4.441 37.165", "Si 2.230 3.554 39.043", "Co 4.144 4.660 39.467", "Si 4.146 4.662 41.868", "Si 0.280 2.428 40.339", "Co 2.226 5.775 42.581", "Si 2.256 5.758 44.889", "Si -1.622 3.551 43.322", "Co 6.068 1.326 39.467", "Si 6.071 1.328 41.868", "Si -1.645 5.762 40.339", "Co 4.151 2.441 42.581", "Si 4.181 2.424 44.889", "Si 0.303 0.217 43.322", "Co 0.294 4.660 39.467", "Si 0.297 4.662 41.868", "Si 4.129 2.428 40.339", "Co -1.624 5.775 42.581", "Si -1.594 5.758 44.889", "Si 2.228 3.551 43.322", "Co 2.219 1.326 39.467", "Si 2.221 1.328 41.868", "Si 2.205 5.762 40.339", "Co 0.301 2.441 42.581", "Si 0.331 2.424 44.889", "Si 4.153 0.217 43.322", "Co 4.182 0.200 45.617", "Si 4.180 0.199 47.913", "Si 4.183 4.644 46.325", "Co 2.259 1.308 48.629", "Si 2.256 1.310 50.935", "Si 2.263 5.751 49.333", "Co 0.334 2.420 51.631", "Si 0.346 2.414 53.923", "Si 4.185 0.196 52.371", "Co -1.579 3.525 54.640", "Si 2.271 1.302 55.357", "Co 2.257 3.534 45.617", "Si 2.255 3.533 47.913", "Si 6.108 1.310 46.325", "Co 0.334 4.642 48.629", "Si 0.331 4.644 50.935", "Si 4.188 2.417 49.333", "Co -1.591 5.754 51.631", "Si -1.578 5.748 53.923", "Si 2.261 3.529 52.371", "Co 0.346 0.191 54.640", "Si 0.346 4.636 55.357", "Co 0.332 0.200 45.617", "Si 0.330 0.199 47.913", "Si 0.334 4.644 46.325", "Co 6.109 1.308 48.629", "Si 6.106 1.310 50.935", "Si -1.587 5.751 49.333", "Co 4.183 2.420 51.631", "Si 4.196 2.414 53.923", "Si 0.336 0.195 52.371", "Co 2.271 3.525 54.640", "Si 6.120 1.302 55.357", "Co -1.593 3.534 45.617", "Si -1.595 3.533 47.913", "Si 2.259 1.310 46.325", "Co 4.184 4.642 48.629", "Si 4.181 4.644 50.935", "Si 0.338 2.417 49.333", "Co 2.259 5.754 51.631", "Si 2.271 5.748 53.923", "Si -1.589 3.529 52.371", "Co 4.196 0.191 54.640", "Si 4.196 4.636 55.357"], "doped": ["Si -1.918 3.330 7.982", "Si 0.006 4.441 8.741", "Si 0.016 4.450 11.095", "Si 1.942 5.563 11.881", "Si 1.949 5.570 14.237", "Si -3.824 6.683 15.022", "Si -3.816 6.690 17.379", "Si -3.843 6.663 7.982", "Si 1.931 1.107 8.741", "Si 1.941 1.116 11.095", "Si 3.866 2.229 11.881", "Si 3.874 2.236 14.237", "Si -1.900 3.349 15.022", "Si -1.892 3.356 17.379", "Si 1.931 3.330 7.982", "Si 3.856 4.441 8.741", "Si 3.866 4.450 11.095", "Si -1.908 5.563 11.881", "Si -1.900 5.570 14.237", "Si 0.025 6.683 15.022", "Si 0.033 6.690 17.379", "Si 0.006 6.663 7.982", "Si 5.781 1.107 8.741", "Si 5.791 1.116 11.095", "Si 0.017 2.229 11.881", "Si 0.024 2.236 14.237", "Si 1.950 3.349 15.022", "Si 1.958 3.356 17.379", "H -1.919 3.330 6.487", "H -3.844 6.664 6.487", "H 1.931 3.329 6.487", "H 0.006 6.664 6.487", "Si 1.959 1.135 18.164", "Si 1.967 1.143 20.521", "Si 3.892 2.255 21.306", "Si 3.900 2.263 23.663", "Si -1.873 3.376 24.448", "Si -1.865 3.384 26.805", "Si 0.060 4.496 27.591", "Si 0.068 4.504 29.949", "Si 1.996 5.618 30.730", "Si 0.034 4.469 18.164", "Si 0.042 4.476 20.521", "Si 1.967 5.589 21.306", "Si 1.975 5.597 23.663", "Si -3.798 6.710 24.448", "Si -3.790 6.717 26.805", "Si 1.985 1.162 27.591", "Si 1.993 1.170 29.948", "Si 3.918 2.282 30.734", "Si 5.808 1.135 18.164", "Si 5.816 1.143 20.521", "Si 0.043 2.255 21.306", "Si 0.051 2.263 23.663", "Si 1.976 3.376 24.449", "Si 1.984 3.383 26.806", "Si 3.910 4.496 27.590", "Si 3.918 4.503 29.946", "Si -1.857 5.616 30.733", "Si 3.883 4.469 18.164", "Si 3.891 4.476 20.521", "Si -1.882 5.589 21.306", "Si -1.874 5.597 23.663", "Si 0.051 6.710 24.449", "Si 0.059 6.718 26.805", "Si 5.835 1.163 27.590", "Si 5.842 1.171 29.947", "Si 0.068 2.283 30.734", "Si 2.003 5.626 33.087", "Si 0.082 0.073 33.861", "Si 3.902 6.717 36.213", "Si 2.030 1.193 37.160", "Al 0.215 0.179 38.884", "Si 3.928 2.292 33.092", "Si -1.848 3.404 33.879", "Si 5.808 3.371 36.235", "Si 0.058 4.498 37.159", "Si -1.682 3.531 39.076", "Si -1.841 5.623 33.092", "Si 3.932 0.070 33.874", "Si 0.053 6.699 36.229", "Si 5.835 1.174 37.175", "Si 4.080 0.189 39.069", "Si 0.079 2.299 33.092", "Si 2.006 3.408 33.874", "Si 1.969 3.389 36.230", "Si 3.917 4.506 37.178", "Si 2.153 3.526 39.070", "Co 4.077 4.568 39.486", "Si 4.092 4.628 41.866", "Si 0.222 2.380 40.326", "Co 2.171 5.743 42.582", "Si 2.217 5.729 44.889", "Si -1.675 3.520 43.320", "Co 5.947 1.331 39.484", "Si 6.014 1.299 41.865", "Si -1.723 5.751 40.328", "Co 4.093 2.407 42.608", "Si 4.143 2.394 44.904", "Si 0.249 0.186 43.315", "Co 0.231 4.637 39.465", "Si 0.243 4.631 41.858", "Si 4.066 2.402 40.370", "Co -1.678 5.742 42.581", "Si -1.632 5.729 44.889", "Si 2.169 3.522 43.320", "Co 2.191 1.322 39.468", "Si 2.167 1.297 41.859", "Si 2.167 5.750 40.331", "Co 0.246 2.410 42.579", "Si 0.293 2.396 44.887", "Si 4.098 0.182 43.323", "Co 4.146 0.169 45.620", "Si 4.155 0.177 47.914", "Si 4.150 4.617 46.324", "Co 2.236 1.286 48.629", "Si 2.245 1.304 50.936", "Si 2.242 5.729 49.333", "Co 0.325 2.413 51.630", "Si 0.346 2.414 53.923", "Si 4.180 0.188 52.371", "Co -1.579 3.525 54.640", "Si 2.271 1.302 55.357", "Co 2.221 3.505 45.620", "Si 2.229 3.512 47.913", "Si 6.076 1.281 46.324", "Co 0.311 4.620 48.629", "Si 0.320 4.638 50.935", "Si 4.166 2.395 49.332", "Co -1.600 5.747 51.631", "Si -1.578 5.748 53.923", "Si 2.255 3.522 52.370", "Co 0.346 0.191 54.640", "Si 0.346 4.636 55.357", "Co 0.296 0.172 45.613", "Si 0.305 0.178 47.910", "Si 0.300 4.615 46.325", "Co 6.086 1.286 48.629", "Si 6.095 1.304 50.935", "Si -1.609 5.729 49.334", "Co 4.174 2.413 51.630", "Si 4.196 2.414 53.923", "Si 0.330 0.188 52.371", "Co 2.271 3.525 54.640", "Si 6.121 1.302 55.357", "Co -1.626 3.506 45.618", "Si -1.619 3.512 47.913", "Si 2.224 1.281 46.325", "Co 4.161 4.620 48.628", "Si 4.170 4.638 50.935", "Si 0.317 2.395 49.333", "Co 2.250 5.747 51.630", "Si 2.271 5.748 53.923", "Si -1.594 3.522 52.371", "Co 4.196 0.191 54.640", "Si 4.196 4.636 55.357"]}, "run_times": ["r²SCAN relaxation in our DFT code, 18 runs (156 to 157 atoms): 172 to 644 s each on 16 vCPUs (AMD EPYC).", "search of the dopant's sites with the learned potential PET-MAD (156 atoms): 498 s on 16 vCPUs (AMD EPYC).", "r²SCAN single point in our DFT code, 23 runs (2 to 156 atoms): 3 to 611 s each on 16 vCPUs (AMD EPYC, Intel Xeon).", "HSE06 single point in our DFT code, 10 runs (156 atoms): 236 to 476 s each on 32 vCPUs (AMD EPYC).", "r²SCAN relaxation in our DFT code, 4 runs (468 atoms): 569 to 863 s each on 32 vCPUs (AMD EPYC).", "r²SCAN single point in our DFT code, 4 runs (468 atoms): 375 to 665 s each on 32 vCPUs (AMD EPYC).", "r²SCAN band edges of a bulk crystal in our DFT code, 2 runs (2 atoms): 5 s each on 16 vCPUs (AMD EPYC).", "HSE06 band edges of a bulk crystal in our DFT code (2 atoms): 7 s on 16 vCPUs (AMD EPYC)."]}